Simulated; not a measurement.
{"formula": "MgIr4Al3", "space_group": "P4/mmm", "property": "optical response and colour of a metal", "method": {"name": "r²SCAN", "program": "dft", "known_error": "In our tests on 21 metals, its reflectance near 633 nm missed the measured one by 4 percentage points in the median, but by 19 to 28 in copper, TiN and AuAl₂, and in an earlier test by 38 in VN."}, "notes": ["The spectrum is that of independent particles, without local fields or spin–orbit coupling. The free electrons' damping isn't calculated, but taken as 0.1 eV. The transitions between bands are smeared by 0.1 eV, and their lifetimes, which would smooth peaks and dips, are left out.", "A reflectance is a flat surface's at normal incidence, and the colour is that of its mirror reflection in daylight. They and ε are means over polarisations. The film is free-standing and has that mean ε, and the sunlight is AM1.5G. The sphere is far smaller than the wavelength, and a value for a range is a mean over photon energy.", "The lowest plasmon is taken as the first energy at which ε₁ rises through zero with an ε₂ under 2, or under 5 if that zero is sharp. The strongest peak of energy loss can lie far higher. Over 8 eV ε₁ often grazes zero, so the plasmon can be many eV wide, and another zero could have counted. Its energy hasn't been tested against measurement."], "structure": {"cell": {"a": 4.248, "c": 6.034}, "sites": [["Mg", "1a", 0, 0, 0], ["Ir", "4i", 0, 0.5, 0.2563], ["Al", "1b", 0, 0, 0.5], ["Al", "1c", 0.5, 0.5, 0], ["Al", "1d", 0.5, 0.5, 0.5]], "relaxed_in": "r²SCAN", "starting_structure": "a calculated one from the Alexandria database"}, "values": {"unscreened_plasma_energy_of_free_electrons_eV": 6.02, "least_unscreened_plasma_energy_over_polarisations_eV": 5.94, "polarisation_of_plasmon_and_onset": "none, as they are those of the mean ε", "lowest_plasmon_eV": 19.96, "interband_onset_eV": null, "reflectance_percent": {"450 nm": 43, "550 nm": 45, "633 nm": 46, "650 nm": 46}, "permittivity_at_633_nm": {"ε1": 2.1, "ε2": 15}, "interband_ε2": {"0.5 eV": 24, "0.75 eV": 14, "1 eV": 9.0, "1.25 eV": 8.4, "1.5 eV": 13, "2 eV": 14, "3 eV": 12, "5 eV": 7.4}, "colour_CIELAB": {"L*": 73, "a*": 0, "b*": 3, "C*": 3}, "sunlight_absorbed_by_an_opaque_piece_percent": 45, "daylight_through_a_10_nm_film_percent": 31, "width_of_hyperbolic_range_eV": 0.0, "absorption_of_a_small_sphere_in_water_um2_per_um3": {"400 to 700 nm": 17, "700 to 1350 nm": 9.0}, "mean_interband_ε2_from_800_to_2500_nm": 12}, "ground_state": {"method": "r²SCAN", "program": "dft", "energy_above_hull_meV_per_atom": 0, "magnetic_order": "none"}, "notes_on_the_results": {"notes": ["The free electrons' plasma energy is 6.02 eV (6.1 across c and 5.9 along c). The mean ε₁ first rises through zero at 1.43 eV, but with an ε₂ of 12 that is too damped to count as a plasmon. The lowest zero that is sharp, or has little loss, is the plasmon at 19.96 eV.", "Up to 8 eV, the mean ε₂ of the transitions between bands has local peaks of 14 at 1.8 eV and 8.2 at 7.2 eV. It is already over 1 at 0.3 eV, the lowest energy that is looked at, so no onset is given. A clear window, in which it stays under 1 just above the plasmon, is looked for only where the plasmon lies under 5 eV.", "Between 0.5 and 5 eV, a small sphere of it in water absorbs with its most prominent peak at 1.32 eV, where its cross-section for each volume is 13 μm² per μm³ and ε is −3.6 + 10i for the polarisation that absorbs most. By 5 eV that cross-section has risen further, to 58. The sphere's plasmon needs ε₁ near −3.5 and a small ε₂."]}, "run_times": {"this_property": ["r²SCAN single point with independent-particle optics (8 atoms, 490 k-points, 245-point k-mesh for the optics, 99 bands, k·p interpolation between the k-points): 51 s on 4 vCPUs (AMD EPYC)."]}}